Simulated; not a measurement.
{"formula": "Ca5AuGa2", "space_group": "I4/mcm", "property": "plasma frequency and Fermi velocity", "method": {"name": "r²SCAN", "program": "The DFT code and BoltzTraP2 26.3.1", "known_error": "In our tests on 28 metals, its plasma frequencies missed the measured ones by 13% in the median and were mostly too high, most of all in the magnets Fe and FeSn, at 1.7 and 2.6 times the measured."}, "notes": ["BoltzTraP2 interpolated the bands from 2041 irreducible k-points. The sums over the Fermi surface are at 300 K, without spin–orbit coupling. The plasma frequency is Drude's, unscreened. All electrons are taken to have one mean free path λ, which isn't calculated. Correlations that make electrons heavier are left out."], "structure": {"cell": {"a": 7.797, "c": 15.007}, "sites": [["Ca", "4c", 0, 0, 0], ["Ca", "16l", 0.1744, 0.6744, 0.1445], ["Au", "4a", 0, 0, 0.25], ["Ga", "8h", 0.3867, 0.8867, 0]], "relaxed_in": "r²SCAN", "starting_structure": "a calculated one from the Alexandria database"}, "values": {"plasma_frequency_eV": 2.37, "rms_fermi_velocity_1e5_m_per_s": 3.04, "resistivity_times_mean_free_path_1e-16_ohm_m2": 29.0, "lowest_plasma_frequency_eV": 2.34, "highest_plasma_frequency_eV": 2.42, "resistivity_times_mean_free_path_along_best_axis_1e-16_ohm_m2": 27.9, "resistivity_times_mean_free_path_along_worst_axis_1e-16_ohm_m2": 29.6}, "ground_state": {"method": "r²SCAN", "program": "dft", "energy_above_hull_meV_per_atom": 32, "magnetic_order": "none"}, "notes_on_the_results": {"notes": ["The plasma frequency is 2.34 eV in the ab plane and 2.42 along c, with a root mean square of 2.37. On their own k-mesh, these sums have 0.66 states per eV and atom at the Fermi level.", "The resistivity times λ is 29.6 × 10⁻¹⁶ Ω m² in the ab plane and 27.9 along c, with a harmonic mean of 29.0."]}, "run_times": {"this_property": ["r²SCAN single point with band energies, 12 runs (16 atoms, 5×5×5 k-mesh): from 13 s (bands at 27 k-points) to 74 s (bands at 1,021 k-points) on 16 vCPUs (AMD EPYC), summing to 8.5 min.", "BoltzTraP2, band interpolation and Boltzmann transport, 6 runs (16 atoms): from 2 s (10 bands, 27 irreducible k-points) to 35 s (11 bands, 2,041 irreducible k-points) on 4 vCPUs, summing to 52 s.", "Together these used 2.3 vCPU-hours."]}}